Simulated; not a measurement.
{"formula": "GaP", "space_group": "F-43m", "property": "a dopant's or impurity's charge states, levels and formation energy", "of": {"defect": "La on Ga's site"}, "series": ["Guests on Ga's site in GaP (F-43m)", "La on Ga's site in different crystals"], "results": {"r²SCAN": {"method": {"name": "r²SCAN supercell at one k-point, searched from several starting structures in PBEsol, corrected for its size, and set against HSE06's band edges", "program": "VASP 6.6.1 for the supercells and the alignment of the band edges, and our DFT code for the host's permittivities, gap in HSE06 and competing phases, with our own scripts for the search, the relaxations and the size correction", "known_error": "As it's run here, against 16 measured levels of s and p elements on a site (12 in Si or Ge), this method was 0.09 eV off on average, or 7% of the gap (34% at worst), where guessing mid-gap is 31% off. That passed our mark. It gave no value for 2 more. The tests of the method as it's run here weren't blind: the calculation, and our rules for which values count, were refined after results on those cases had been seen, though nothing was fitted to them. Formation energies were checked only for 8 interstitial 3d metals in Si, and were 0.43 eV (16%) from measured ones on average, and mostly too low.", "formation_energies": "They are VASP's, and aren't shifted to our DFT code's, since no repeat in that code gave one. Only one of the host's elements is set by our DFT code's formation energy of the host. VASP's PAW files here are lighter, and on 247 binary compounds such files' formation energies differed from our DFT code's by 2% on average, but by up to 0.6 eV an ion in oxides."}, "values": {"stable_charges": null, "transition_levels": null, "formation_energy_with_fermi_level_at_valence_band_top_eV": null, "formation_energy_with_fermi_level_in_mid_gap_eV": null}}, "HSE06": {"method": {"name": "HSE06 supercell at one k-point, with the atoms relaxed from where r²SCAN left them after a search in PBEsol, and corrected for its size", "program": "Our DFT code, after the semilocal runs in VASP 6.6.1, with our own scripts for the search, the relaxations and the size correction", "known_error": "As it's run here, against 18 measured levels of s and p elements on a site (13 in Si or Ge), this method was 0.08 eV off on average, or 9% of the gap (36% at worst), and mostly too high, where guessing mid-gap is 32% off. That passed our mark. The tests of the method as it's run here weren't blind: the calculation, and our rules for which values count, were refined after results on those cases had been seen, though nothing was fitted to them."}, "values": {"stable_charges": null, "transition_levels": null}}, "DD-RSH-CAM": {"method": {"name": "DD-RSH-CAM supercell at one k-point, with the atoms relaxed from where r²SCAN left them after a search in PBEsol, and corrected for its size", "program": "Our DFT code, after the semilocal runs in VASP 6.6.1, with our own scripts for the search, the relaxations and the size correction", "known_error": "As it's run here, against 16 measured levels of s and p elements on a site (13 in Si or Ge), this method was 0.10 eV off on average, or 10% of the gap (42% at worst), and mostly too high, where guessing mid-gap is 31% off. That passed our mark. It gave no value for 2 more. The tests of the method as it's run here weren't blind: the calculation, and our rules for which values count, were refined after results on those cases had been seen, though nothing was fitted to them."}, "values": {"stable_charges": null, "transition_levels": null}}}, "explaining_quantities": {"about": "These are for the first supercell, and the charges that came out stable, except those whose energy is only an estimate. Each functional relaxes from the last one's structure, and stops once it's predicted to gain under 8 meV more (16 in r²SCAN, after its first step), so distances may be a few hundredths of an Å off its own minimum, or still the last one's. One k-point can split bonds that should be equal, by as much as 6% for a soft centre in a narrow gap, and so a splitting of that size doesn't show a real distortion. A guest's move off its site may be false too. Orbitals are Kohn–Sham ones at the supercell's one k-point, which misses the band edges, and count from that functional's own valence-band top with no correction for the cell's charge, so they aren't transition levels. The nearest atoms needn't all be bonded.", "host_band_edges_on_r²SCAN's_structure_with_the_mean_potentials_aligned": {"r²SCAN": {"valence_band_top_eV": 0.0, "conduction_band_bottom_eV": 1.85}, "HSE06": {"valence_band_top_eV": -0.25, "conduction_band_bottom_eV": 2.01}}, "r²SCAN": {"moments_and_shares": "within VASP's atomic spheres", "nearest_atoms_of_the_replaced_atom_Å": {"P": [2.36, 2.36, 2.36, 2.36]}, "by_charge": {"+2": {"is_settled": false, "nearest_atoms_Å": {"P": [2.74, 2.88, 2.88, 2.89, 3.39, 3.4], "Ga": [3.37, 3.37]}, "guest_off_its_site_Å": 1.05, "largest_move_of_a_host_atom_Å": 1.12, "the_cell's_moment_μB": 0, "highest_filled_orbital": {"eV": -0.28, "percent_on_the_guest": 0}, "lowest_empty_orbital": {"eV": 1.11, "percent_on_the_guest": 22}}, "+1": {"is_settled": false, "nearest_atoms_Å": {"P": [2.7, 2.7, 2.79, 2.87]}, "guest_off_its_site_Å": 0.85, "largest_move_of_a_host_atom_Å": 0.71, "the_cell's_moment_μB": 1, "moment_on_the_guest_μB": 0.1, "highest_filled_orbital": {"eV": 0.09, "percent_on_the_guest": 14}, "lowest_empty_orbital": {"eV": 0.62, "percent_on_the_guest": 20}}, "0": {"is_settled": false, "nearest_atoms_Å": {"P": [2.66, 2.66, 2.68, 3.01], "Ga": [3.32]}, "largest_move_of_a_host_atom_Å": 0.48, "the_cell's_moment_μB": 0, "highest_filled_orbital": {"eV": 0.13}, "lowest_empty_orbital": {"eV": 2.23, "percent_on_the_guest": 5}}}}, "HSE06": {"moments_and_shares": "Hirshfeld's and Voronoi's, in our DFT code", "nearest_atoms_of_the_replaced_atom_Å": {"P": [2.36, 2.36, 2.36, 2.36]}, "by_charge": {"+2": {"is_settled": false, "nearest_atoms_Å": {"P": [2.75, 2.88, 2.9, 2.9, 3.35, 3.35], "Ga": [3.35, 3.36, 3.43, 3.43]}, "guest_off_its_site_Å": 1.08, "largest_move_of_a_host_atom_Å": 1.12, "the_cell's_moment_μB": 0, "highest_filled_orbital": {"eV": -0.34, "percent_on_the_guest": 0}, "lowest_empty_orbital": {"eV": 1.62, "percent_on_the_guest": 14}}, "+1": {"is_settled": false, "nearest_atoms_Å": {"P": [2.71, 2.71, 2.8, 2.88]}, "guest_off_its_site_Å": 0.86, "largest_move_of_a_host_atom_Å": 0.72, "the_cell's_moment_μB": 1, "moment_on_the_guest_μB": 0.13, "highest_filled_orbital": {"eV": 0.08, "percent_on_the_guest": 9}, "lowest_empty_orbital": {"eV": 1.01, "percent_on_the_guest": 12}}, "0": {"is_settled": false, "nearest_atoms_Å": {"P": [2.66, 2.66, 2.67, 2.98]}, "largest_move_of_a_host_atom_Å": 0.48, "the_cell's_moment_μB": 0, "highest_filled_orbital": {"eV": 0.07, "percent_on_the_guest": 10}, "lowest_empty_orbital": {"eV": 2.66, "percent_on_the_guest": 2}}}}, "DD-RSH-CAM": {"moments_and_shares": "Hirshfeld's and Voronoi's, in our DFT code", "nearest_atoms_of_the_replaced_atom_Å": {"P": [2.36, 2.36, 2.36, 2.36]}, "by_charge": {"+2": {"is_settled": false, "nearest_atoms_Å": {"P": [2.75, 2.87, 2.88, 2.88, 3.32, 3.32], "Ga": [3.35, 3.35, 3.42, 3.43]}, "guest_off_its_site_Å": 1.09, "largest_move_of_a_host_atom_Å": 1.12, "the_cell's_moment_μB": 0, "highest_filled_orbital": {"eV": -0.32, "percent_on_the_guest": 0}, "lowest_empty_orbital": {"eV": 1.74, "percent_on_the_guest": 14}}, "+1": {"is_settled": false, "nearest_atoms_Å": {"P": [2.71, 2.71, 2.78, 2.86]}, "guest_off_its_site_Å": 0.88, "largest_move_of_a_host_atom_Å": 0.73, "the_cell's_moment_μB": 1, "moment_on_the_guest_μB": 0.13, "highest_filled_orbital": {"eV": 0.12, "percent_on_the_guest": 9}, "lowest_empty_orbital": {"eV": 1.18, "percent_on_the_guest": 12}}, "0": {"is_settled": false, "nearest_atoms_Å": {"P": [2.66, 2.66, 2.68, 2.97], "Ga": [3.32]}, "largest_move_of_a_host_atom_Å": 0.49, "the_cell's_moment_μB": 0, "highest_filled_orbital": {"eV": 0.11, "percent_on_the_guest": 11}, "lowest_empty_orbital": {"eV": 2.72, "percent_on_the_guest": 2}}}}}, "structure": {"host": {"relaxed_in": "r²SCAN", "relaxed_by": "our DFT code", "cell": {"a": 5.452}, "sites": [["Ga", "4a", 0, 0, 0], ["P", "4c", 0.25, 0.25, 0.25]], "starting_structure": "a measured one from the Crystallography Open Database"}, "defect_in_r²SCAN": {"supercell_vectors_Å": [[-8.178, 0.0, 8.178], [0.0, 8.178, 8.178], [-8.178, 8.178, 0.0]], "the_16_nearest_atoms_from_the_guest_by_charge_Å": {"+2, not settled": [["P", 1.92, -0.4, -1.92], ["P", -1.99, -0.59, 1.99], ["P", -1.16, 2.25, -1.38], ["P", 1.39, 2.25, 1.16], ["Ga", 0.04, -1.76, 2.87], ["Ga", -2.87, -1.76, -0.05], ["P", -1.19, -2.85, -1.39], ["P", 1.4, -2.86, 1.19], ["Ga", 3.0, -1.68, -0.2], ["Ga", 0.21, -1.67, -3.0], ["Ga", -2.56, 1.06, -2.83], ["Ga", 2.83, 1.06, 2.57], ["Ga", -2.65, 1.55, 2.65], ["P", 1.47, -0.3, 3.99], ["P", -3.99, -0.29, -1.48], ["Ga", 0.11, -4.37, -0.11]], "+1, not settled": [["P", -1.94, -0.85, 1.67], ["P", 1.68, -0.84, -1.94], ["P", 1.22, 2.2, 1.21], ["P", -1.41, 2.07, -1.41], ["Ga", -0.16, -1.99, 2.76], ["Ga", 2.76, -1.99, -0.17], ["Ga", -3.0, -1.95, -0.13], ["Ga", -0.12, -1.95, -3.0], ["P", 1.2, -3.19, 1.2], ["Ga", 2.59, 0.88, 2.58], ["P", -1.46, -3.18, -1.47], ["Ga", -2.82, 0.85, -2.82], ["Ga", -2.94, 0.98, 2.68], ["Ga", 2.69, 0.98, -2.94], ["P", 1.21, -0.51, 3.95], ["P", 3.96, -0.51, 1.21]], "0, not settled": [["P", -2.22, -1.01, 1.08], ["P", 1.08, -1.01, -2.22], ["P", 1.03, 2.25, 1.03], ["P", -1.7, 1.8, -1.7], ["Ga", -0.62, -2.23, 2.31], ["Ga", 2.31, -2.23, -0.62], ["Ga", 2.29, 0.71, 2.29], ["P", 0.81, -3.45, 0.81], ["P", 0.81, -0.73, 3.52], ["P", 3.52, -0.73, 0.8], ["Ga", -0.55, -2.18, -3.34], ["Ga", -3.33, -2.18, -0.55], ["Ga", -3.32, 0.63, 2.25], ["Ga", 2.25, 0.63, -3.32], ["Ga", -0.54, 3.4, 2.24], ["Ga", 2.24, 3.4, -0.55]]}}}, "notes": {"on all the methods": ["Charges from +2 to −4 were calculated, in a supercell of 54 atoms whose images lie 11.6 Å apart. There, at one mean-value k-point, away from Γ, VASP relaxed 26 defect structures with PBEsol, and then, with r²SCAN, the best at each charge that the defect held. A relaxation stops, often at its first step in the second functional, once it is predicted to gain under 4 meV more in the first or 8 meV in the second (16 after its first step), and that gain is counted. One that runs out of steps may have up to 50 meV left. The size correction (after Kumagai and Oba) uses a static permittivity of 11.4.", "An electron that might trap itself beside it wasn't sought.", "This La has no valence electron left to give once the defect's charge is 0, so at +2 the further holes are on the host's atoms.", "Only the nearest neighbours are listed, so longer bonds may be left out.", "Every value leaves out spin–orbit coupling, which in r²SCAN narrows the host's gap by 0.03 eV (1%).", "The host was relaxed with its symmetry kept. On a coarser k-mesh that both codes took, VASP's gap with the supercell's PAW files differs from our DFT code's in HSE06 by +0.000 eV (+0.0%), and in DD-RSH-CAM by +0.011 eV (+0.5%).", "DD-RSH-CAM's share of exact exchange comes from the electronic permittivity in r²SCAN, and wasn't made self-consistent. Fitted to the screening in the random-phase approximation on r²SCAN's bands, its inverse range is 1.25 Å⁻¹.", "The search can miss a lower structure. In the quickest 59 settled defects of a random sample, twelve further random starting structures at each charge that they held lowered the least energy at some Fermi level by over 0.1 eV in 8, in r²SCAN's first supercell, and by up to 1.3 eV (26% of that gap). This record's search had no such random structures.", "To scale any error here, 0.1 eV is 4.4% of this crystal's gap in HSE06. The tests and other runs of ours that the methods' notes cite mostly used earlier builds of the programs."], "on r²SCAN": ["The band edges are HSE06's, by our DFT code, 2.3 eV apart, with the top placed by VASP. Aligned by the mean electrostatic potential, HSE06's valence-band top lies 0.25 eV below r²SCAN's, and its conduction-band bottom 0.16 eV above r²SCAN's, whose gap is 1.85 eV with the supercell's settings. Unless it is said below, a deep level stays put while those edges move, so its depth changes by that edge's shift.", "The defect's levels aren't settled, since the search for a trapped hole found, as its lowest, one that has at most a quarter of its orbital on any one atom, and whose depth this method can't give. Such a carrier can still be a small polaron that one atom shares with its neighbours. By r²SCAN or r²SCAN+rVV10, with the self-interaction taken out, most that we examined had over two thirds of their orbital on seven atoms.", "What follows is what came out all the same, and none of it is settled. As the Fermi level rises through the gap, the defect's charge goes from +2 to +1, then 0. (+2/+1) lies 0.16 eV above the valence-band top and 2.10 eV below the conduction-band bottom. (+1/0) lies 0.46 eV above the valence-band top and 1.80 eV below the conduction-band bottom.", "At a charge of 0, it has 4 P at 2.66 to 3.01 Å, where Ga had 4 P at 2.36 Å, and lies 1.0 Å off the site. At a charge of +1, with one unpaired electron and 64% of the atoms' spin on two P and one La, it has 4 P at 2.70 to 2.87 Å, where Ga had 4 P at 2.36 Å, and lies 0.8 Å off the site, and 2 P atoms have moved 0.7 Å away from the defect's site. At a charge of +2, it has 4 P at 2.74 to 2.89 Å, where Ga had 4 P at 2.36 Å, and lies 1.0 Å off the site, and one P atom has moved 1.1 Å away from the defect's site, and two P have formed a bond of 2.39 Å.", "At a charge of −2 it can rearrange, but the best such structure that was found misses being stable by 0.73 eV where it comes nearest: it has 4 P at 2.74 to 2.97 Å and 2 Ga at 3.07 to 3.16 Å, where Ga had 4 P at 2.36 Å, and lies 1.1 Å off the site, and one P atom has moved 1.3 Å away from the defect's site.", "Formation energy, not settled: 3.08 eV with the Fermi level in mid-gap (2.45 eV at the valence-band top and 3.08 eV at the conduction-band bottom), under the conditions of growth that favour the defect most, with chemical potentials, counted from the elements at 0 K, of −3.45 eV for La and −0.87 eV for Ga, in equilibrium with solid LaP from the Materials Project.", "At a charge of +1 the defect can capture an electron from the conduction-band bottom, which frees 1.80 eV. Its luminescence isn't settled, since its levels aren't, so these numbers are only for information. The atoms then move, by 8.1 amu^½ Å in mass-weighted distance, and give 0.36 eV to phonons, so the emission peaks at 1.43 eV. Of that relaxation, 0.03 eV is the correction for the cell's size, mostly for the ions' polarisation beyond it. The motion and its forces are only those within the cell. By the forces that set off that motion, the phonons' mean energy is 23 meV, and so the Huang–Rhys factor is 16. That makes the band 0.22 eV wide at half its height in the cold, and 0.33 eV at 300 K. The two states' parabolas cross 1.4 eV up, which is the classical barrier to capture without light. Any error in HSE06's gap passes into these energies.", "Where La has a partly filled d or f shell, its levels are less sure, since r²SCAN misplaces such a shell. That near the valence-band top, and at so high a charge, (+2/+1) may not lie in the gap at all, given the error of the correction for the cell's size.", "These further numbers aren't settled. At a charge of +1 the search for a trapped hole found one that is bound by 0.46 eV, but only 21% of it lies on its leading atom. The distortion that traps the hole costs 0.36 eV, so that its light would peak at 1.44 eV.", "The chemical potentials rest on energies at 0 K in r²SCAN, by our DFT code, of the elements, the host and any competing phases, each relaxed within its symmetry and searched for lower magnetic states in small cells. Those phases were picked from lists of known and predicted crystals by earlier calculations and learned potentials' estimates, so one may have been missed. Unmeasured cells that seem to be only the host with a little of the guest weren't counted.", "The formation energy depends only on the difference between the two chemical potentials, and other pairs may give the same."], "on HSE06": ["The defect's levels aren't settled, since the search for a trapped hole found, as its lowest, one that has at most a quarter of its orbital on any one atom, and whose depth this method can't give. Such a carrier can still be a small polaron that one atom shares with its neighbours. By r²SCAN or r²SCAN+rVV10, with the self-interaction taken out, most that we examined had over two thirds of their orbital on seven atoms. What follows is what came out all the same, and none of it is settled.", "Our DFT code then relaxed the perfect cell and seven of the defect's structures in HSE06, on the same lattice. The perfect cell's atoms hardly moved. The valence-band top is the perfect cell's highest level, moved by HSE06's step from its k-point to the true top, and the gap of 2.3 eV is HSE06's by our DFT code.", "At each structure's end our DFT code searched for a lower electronic state, with the net spin free. The atoms were held in that search, so it can miss a state that is lower only once they have moved. For the states that count it found none more than 0.03 eV lower.", "As the Fermi level rises through the gap, the defect's charge goes from +2 to +1, then 0. (+2/+1) lies 0.28 eV above the valence-band top and 1.98 eV below the conduction-band bottom. (+1/0) lies 0.38 eV above the valence-band top and 1.88 eV below the conduction-band bottom.", "Counting from the valence-band top, the study from r²SCAN's energies, in the same gap, has (+2/+1) at 0.16 eV; (+1/0) at 0.46 eV.", "At a charge of 0, it has 4 P at 2.66 to 2.98 Å, where Ga had 4 P at 2.36 Å, and lies 0.9 Å off the site. At a charge of +1, with one unpaired electron and 62% of the atoms' spin on two P and one La, it has 4 P at 2.71 to 2.88 Å, where Ga had 4 P at 2.36 Å, and lies 0.9 Å off the site, and 2 P atoms have moved 0.7 Å away from the defect's site. At a charge of +2, it has 6 P at 2.75 to 3.35 Å, where Ga had 4 P at 2.36 Å, and lies 1.1 Å off the site, and one P atom has moved 1.1 Å away from the defect's site, and two P have formed a bond of 2.38 Å.", "At a charge of −2 it can rearrange, but the best such structure that was found misses being stable by 0.78 eV where it comes nearest: it has 4 P at 2.73 to 2.94 Å and 2 Ga at 3.06 to 3.17 Å, where Ga had 4 P at 2.36 Å, and lies 1.1 Å off the site, and one P atom has moved 1.3 Å away from the defect's site.", "The defect's own relaxation in HSE06 gained 0.01 eV at +2, 0.01 eV at +1, 0.01 eV at 0, 0.01 eV at −1, 0.02 eV at −2, 0.01 eV at −3 and 0.02 eV at −4.", "At a charge of +1 the defect can capture an electron from the conduction-band bottom, which frees 1.88 eV. Its luminescence isn't settled, since its levels aren't, so these numbers are only for information. The atoms then move, by 8.3 amu^½ Å in mass-weighted distance, and give 0.40 eV to phonons, so the emission peaks at 1.48 eV. Of that relaxation, 0.03 eV is the correction for the cell's size, mostly for the ions' polarisation beyond it. The motion and its forces are only those within the cell. By the forces that set off that motion, the phonons' mean energy is 25 meV, and so the Huang–Rhys factor is 16. That makes the band 0.23 eV wide at half its height in the cold, and 0.35 eV at 300 K. The two states' parabolas cross 1.4 eV up, which is the classical barrier to capture without light. Any error in HSE06's gap passes into these energies.", "Where La has a partly filled d or f shell, its levels are less sure, since its starting structures and spins come from semilocal functionals, and a hybrid too can misplace such a shell. That near the valence-band top, and at so high a charge, (+2/+1) may not lie in the gap at all, given the error of the correction for the cell's size."], "on DD-RSH-CAM": ["The defect's levels aren't settled, since the search for a trapped hole found, as its lowest, one that has at most a quarter of its orbital on any one atom, and whose depth this method can't give. Such a carrier can still be a small polaron that one atom shares with its neighbours. By r²SCAN or r²SCAN+rVV10, with the self-interaction taken out, most that we examined had over two thirds of their orbital on seven atoms. What follows is what came out all the same, and none of it is settled.", "Our DFT code then relaxed the perfect cell and seven of the defect's structures in DD-RSH-CAM, on the same lattice. The perfect cell's atoms hardly moved. The valence-band top is the perfect cell's highest level, moved by DD-RSH-CAM's step from its k-point to the true top, and the gap of 2.3 eV is DD-RSH-CAM's by our DFT code. DD-RSH-CAM's share of exact exchange falls from 100% at short range to 11% at long range, which is the inverse of the crystal's electronic permittivity, and is half way between at 0.4 Å.", "At each structure's end our DFT code searched for a lower electronic state, with the net spin free. The atoms were held in that search, so it can miss a state that is lower only once they have moved. For the states that count it found none more than 0.03 eV lower.", "As the Fermi level rises through the gap, the defect's charge goes from +2 to +1, then 0. (+2/+1) lies 0.40 eV above the valence-band top and 1.91 eV below the conduction-band bottom. (+1/0) lies 0.49 eV above the valence-band top and 1.82 eV below the conduction-band bottom.", "Counting from the valence-band top, the study from r²SCAN's energies, in HSE06's gap of 2.3 eV, has (+2/+1) at 0.16 eV; (+1/0) at 0.46 eV. That puts (+2/+1) 2.10 eV and (+1/0) 1.80 eV below HSE06's conduction-band bottom.", "At a charge of 0, it has 4 P at 2.66 to 2.97 Å, where Ga had 4 P at 2.36 Å, and lies 1.0 Å off the site. At a charge of +1, with one unpaired electron and 62% of the atoms' spin on two P and one La, it has 4 P at 2.71 to 2.86 Å, where Ga had 4 P at 2.36 Å, and lies 0.9 Å off the site, and 2 P atoms have moved 0.7 Å away from the defect's site. At a charge of +2, it has 6 P at 2.75 to 3.32 Å and 2 Ga at 3.35 Å, where Ga had 4 P at 2.36 Å, and lies 1.1 Å off the site, and one P atom has moved 1.1 Å away from the defect's site, and two P have formed a bond of 2.38 Å.", "At a charge of −2 it can rearrange, but the best such structure that was found misses being stable by 0.73 eV where it comes nearest: it has 4 P at 2.75 to 2.94 Å and 2 Ga at 3.08 to 3.16 Å, where Ga had 4 P at 2.36 Å, and lies 1.1 Å off the site, and one P atom has moved 1.3 Å away from the defect's site.", "The defect's own relaxation in DD-RSH-CAM gained 0.03 eV at +2, 0.02 eV at +1, 0.02 eV at 0, 0.03 eV at −1, 0.03 eV at −2, 0.03 eV at −3 and 0.04 eV at −4.", "At a charge of +1 the defect can capture an electron from the conduction-band bottom, which frees 1.82 eV. Its luminescence isn't settled, since its levels aren't, so these numbers are only for information. The atoms then move, by 8.5 amu^½ Å in mass-weighted distance, and give 0.41 eV to phonons, so the emission peaks at 1.42 eV. Of that relaxation, 0.03 eV is the correction for the cell's size, mostly for the ions' polarisation beyond it. The motion and its forces are only those within the cell. By the forces that set off that motion, the phonons' mean energy is 24 meV, and so the Huang–Rhys factor is 17. That makes the band 0.23 eV wide at half its height in the cold, and 0.35 eV at 300 K. The two states' parabolas cross 1.2 eV up, which is the classical barrier to capture without light. Any error in DD-RSH-CAM's gap passes into these energies.", "Where La has a partly filled d or f shell, its levels are less sure, since its starting structures and spins come from semilocal functionals, and a hybrid too can misplace such a shell."]}, "run_times": ["HSE06 single point, with a search for lower states, in our DFT code, 2 runs (54 atoms): 87 to 110 s each on 8 vCPUs (AMD EPYC, Intel Xeon).", "HSE06 relaxation, with a search for lower states, in our DFT code, 8 runs (54 atoms): 44 to 338 s each on 8 vCPUs (AMD EPYC, Intel Xeon).", "HSE06 band edges of the host in our DFT code (2 atoms): 6 s on 16 vCPUs (AMD EPYC).", "DD-RSH-CAM single point, with a search for lower states, in our DFT code, 2 runs (54 atoms): 80 to 125 s each on 8 vCPUs (AMD EPYC, Intel Xeon).", "DD-RSH-CAM relaxation, with a search for lower states, in our DFT code, 8 runs (54 atoms): 57 to 532 s each on 8 vCPUs (AMD EPYC, Intel Xeon).", "DD-RSH-CAM band edges of the host in our DFT code (2 atoms): 6 s on 16 vCPUs (AMD EPYC)."]}